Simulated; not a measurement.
{"property": "capture of carriers at a defect's level", "host": "α-Al₂O₃", "formula": "Al2O3", "space_group": "R-3c", "defect": "Ge on a site of Al next to an interstitial O", "symbol": "Ge_Al–O_i", "level": "(-1/-2)", "series": ["Capture at the levels of Ge_Al–O_i in α-Al₂O₃", "Capture at the (-1/-2) level of Ge_Al in α-Al₂O₃, alone and with a neighbouring defect", "Capture at the (-1/-2) level of O_i in α-Al₂O₃, alone and with a neighbouring defect"], "method": "Every value is calculated by DFT, and not measured, in our plane-wave PAW DFT code. Each is under its method's name: the screened hybrid HSE06; DD-r²SCAN, which is r²SCAN with a share of 1/ε∞ = 0.322 of unscreened exact exchange; the middle-range hybrid HISS; or plain r²SCAN, whose gap is too narrow. The cell has 190 sites, on r²SCAN's lattice, with one mean-value k-point and smooth cutoffs centred on 510 eV (HSE06 and HISS) and 540 eV (DD-r²SCAN and r²SCAN). Each charge's start came from a search of many sites, shapes and spins in r²SCAN and HSE06, on an earlier build. HSE06 relaxed those starts. To find two states that a downhill path joins, one charge's structure is then given the other charge and relaxed. Each method relaxed both states at those spins, and followed each along the line through the minima, with closed shells kept unpolarised. Lower electronic states were searched for at both minima's structures, and not at the other points. The points take a looser SCF tolerance than the default, which moved a test's energy by under 0.2 meV. Where the carrier leaves its orbital on the defect, the difference of the two curves is extended as a straight line. Levels have Kumagai and Oba's correction (Phys. Rev. B 89, 195205), and count from that method's own band edges. The ions beyond the cell are added, as a second vibration that a point charge displaces, to the relaxation energies, Huang–Rhys factors, light, barriers and cross-sections. Cross-sections follow Alkauskas, Yan and Van de Walle (Phys. Rev. B 90, 075202), on each method's anharmonic curves. All take HSE06's electron–phonon coupling with the bands within 26 meV of the edge, uncorrected for the cell's charge, and a point charge's Sommerfeld factor at HSE06's harmonic mean mass. That analysis is by our own code. There is no spin–orbit coupling, dispersion term, vibrational entropy or narrowing of the gap by vibrations.", "lab_check": {"result": "This kind missed most of the marks that were set before it was compared with measurements. Only its levels passed. The figures are HSE06's, mostly for Si, Ge and GaN, and no gate oxide or silicon nitride was checked.", "levels": "Passed in HSE06 and DD-r²SCAN, and missed in the other two. 55 of 57 were found, and missed by 0.13 eV on average (10% of the gap), and by up to 0.67. DD-r²SCAN's missed by 0.13, HISS's by 0.18 and r²SCAN's by 0.28. Differences within a host missed by 0.14 eV, which is 90% of their mean size, though those over 0.2 eV had the right sign in 93% of pairs. The only three in oxides (Ga₂O₃ and ZnO) were all about 0.4 eV too shallow (34 to 71% of their depth). HSE06's gaps of GaN and AlN are 8% too narrow, and the other hybrids' 5 to 16% too wide. Oxides' gaps may be further off.", "relaxation_energies": "Missed. 20 were too large by 0.17 eV on average (53% of the measured mean), as an offset and not a factor, and the other hybrids' were larger still. In GaN about 0.07 eV of that comes from how the measured ones are defined. Changes within a host were good to 28%, and those over 0.1 eV had the right sign in 96% of pairs. Ten phonon energies were 37% too low, largely as they leave out the ions beyond the cell.", "light": "Missed. All 16 energies were too low, by 0.45 eV on average (17%; DD-r²SCAN's missed by 12% and HISS's by 11%) and by up to 1.3 in ZnO, though changes over 0.2 eV within a host all had the right sign. Ten widths in GaN were within 11% on average, but their order was unreliable.", "cross_sections": "Missed badly. 30 of 44 got a value. The 16 that release under three times their relaxation energy were off by a median factor of 10, and by up to 10⁵. The other 14 were off by a median factor of about 6,000, and by up to 10¹⁰ or more, nearly all too low, as were all 7 at attractive centres.", "barriers": "Missed. The cross-sections' own had a value for only 11, which missed by 0.02 eV on average, or as much as their size. Of the 16 classical barriers on the curves, 8 were under 0.1 eV, and the rest were 0.12 to 2.3 eV. So a high barrier or a small cross-section here doesn't show that the real capture is slow."}, "known_error": "A random sample, of 69 levels of 25 defects, was repeated in HSE06 in a cell about twice as large, at one k-point. In gaps over 2 eV the levels moved by 0.3% of the gap on average, the relaxation energies by 1.5% of their mean and the barriers by 5% of theirs. In narrower gaps those were 1.3%, 7% and 27%, the last mostly in a few cases. Cross-sections typically moved under twofold, but at worst by over 10⁵ (in Ge). By the later, fuller set of those repeats, about one in nine distances between the minima, and one in seven Huang–Rhys factors, moved by 10% or more. Searching 26 crossings in all coordinates changed their barriers by about 20% of their mean, and lowered 5 by over 0.1 eV. In a small cell, VASP's HSE06 repeated 172 sums of the two relaxation energies to 0.3% of their mean in the wider gaps, and to 0.5% in the narrower. In one more it ended in another electronic state, and was 55% higher. A barrier that rests on an extended curve is rough. Searching 61 defects again, with three times the random moves, found a lower state at 7 of their 183 stable charges (4%).", "definitions": "Q is the mass-weighted distance along the straight line from the higher charge's minimum (x = 0) to the lower's (x = 1). A charge's relaxation energy is its energy at the other's structure above its own minimum. Its phonon energy is from the cell's curvature along Q about that minimum, and its Huang–Rhys factor counts the phonons in its relaxation. A barrier on the curves is the least classical energy at which the two states meet, with the carrier at its band's edge. Tunnelling or a crossing off the line can make a real activation energy far lower, and a repulsive centre's field adds to it. Marcus's is (released − λ)²/4λ, for the mean relaxation energy λ, where the two are within twofold. A capture is inverted if it releases more than the final charge's relaxation energy. Light's energies are vertical ones, between the level and that band's edge. They're given where they lie in the gap and both charges keep the carrier on the defect, and don't show that it glows. A width is at half height, for a Gaussian. It takes one vibration along the line for all those in the cell, and so is narrower than they would give wherever soft and stiff ones both take part. A cross-section is for direct capture by many phonons alone, into one final structure, and is the coefficient over √(3kT/m), with the density-of-states mass. It leaves out capture through excited or hydrogen-like states, other vibrations, Auger capture and light, so a real one can be far larger. The carrier is taken to be in its band, though many oxides trap holes by themselves. A host's atom between the sites, with an empty site beside it, has sometimes just swung aside by about 1 Å, with its bonds whole. A small v is a vacancy.", "notes_with_values_in_HSE06_unless_they_name_another_method": ["Some of these results are doubtful; see the notes after them."], "band_gap_eV": {"HSE06": 8.11, "DD-r²SCAN": 10.15, "HISS": 9.45, "r²SCAN": 7.15}, "level_above_valence_band_eV": {"HSE06": 6.03, "DD-r²SCAN": 7.11, "HISS": 6.73, "r²SCAN": 5.18}, "distance_between_the_minima_u½Å": {"HSE06": 2.2, "DD-r²SCAN": 2.46, "HISS": 2.36, "r²SCAN": 2.21}, "longest_move_of_an_atom_Å": {"HSE06": 0.21, "DD-r²SCAN": 0.25, "HISS": 0.25, "r²SCAN": 0.2}, "part_of_each_relaxation_energy_from_ions_beyond_the_cell_eV": 0.39, "states": [{"charge": -1, "net_spin_μB": 0, "structure_in_HSE06": "One O lies between the sites, with 4 Al at 1.84 to 2.05 Å and 3 O at 2.14 to 2.28 Å. One O lies between the sites, with 1 Ge at 1.90 Å, 3 Al at 1.92 to 1.93 Å and 4 O at 2.14 to 2.41 Å. One Ge lies 0.38 Å from a 6-fold site of Al, with 6 O at 1.81 to 2.34 Å. A 4-fold site of O is empty, 1.06 Å from the O, 1.15 Å from the O and 3.05 Å from the Ge.", "relaxation_energy_eV": {"HSE06": 1.76, "DD-r²SCAN": 1.93, "HISS": 1.93, "r²SCAN": 1.68}, "phonon_energy_meV": {"HSE06": 53, "DD-r²SCAN": 51, "HISS": 53, "r²SCAN": 51}, "Huang_Rhys_factor": {"HSE06": 29.0, "DD-r²SCAN": 33.0, "HISS": 32.0, "r²SCAN": 29.0}}, {"charge": -2, "net_spin_μB": 1, "structure_in_HSE06": "One O lies between the sites, with 4 Al at 1.87 to 1.97 Å and 3 O at 2.12 to 2.28 Å. One O lies between the sites, with 1 Ge at 1.87 Å, 3 Al at 1.89 to 1.95 Å and 4 O at 2.12 to 2.45 Å. One Ge lies 0.48 Å from a 6-fold site of Al, with 5 O at 1.87 to 2.33 Å. A 4-fold site of O is empty, 1.10 Å from the O, 1.10 Å from the O and 2.96 Å from the Ge.", "relaxation_energy_eV": {"HSE06": 1.91, "DD-r²SCAN": 2.15, "HISS": 2.15, "r²SCAN": 1.84}, "phonon_energy_meV": {"HSE06": 50, "DD-r²SCAN": 48, "HISS": 50, "r²SCAN": 49}, "Huang_Rhys_factor": {"HSE06": 34.0, "DD-r²SCAN": 40.0, "HISS": 39.0, "r²SCAN": 33.0}}], "electron_capture": {"reaction": "Ge_Al–O_i(-1) + e⁻ → Ge_Al–O_i(-2)", "centre": "repulsive", "energy_released_eV": {"HSE06": 2.09, "DD-r²SCAN": 3.04, "HISS": 2.72, "r²SCAN": 1.97}, "barrier_rests_on_an_extended_curve_in": "HSE06 and r²SCAN", "barrier_on_the_curves_eV": {"HSE06": 0.0, "HISS": 0.04, "r²SCAN": 0.0}, "Marcus's_barrier_eV": {"HSE06": 0.01, "DD-r²SCAN": 0.12, "HISS": 0.06, "r²SCAN": 0.01}, "emitted_light_eV": {"HSE06": 0.18, "DD-r²SCAN": 0.88, "HISS": 0.57, "r²SCAN": 0.13}, "absorbed_light_that_frees_the_carrier_eV": {"HSE06": 3.85, "DD-r²SCAN": 4.96, "HISS": 4.64, "r²SCAN": 3.65}, "direct_multiphonon_cross_section_at_300_K_cm²": {"HSE06": 6e-16, "DD-r²SCAN": 8.7e-17, "HISS": 3e-16, "r²SCAN": 6.4e-16}, "its_range_among_the_hybrids_in_decades": 0.8, "in_HSE06": {"coupling_eV_per_u½Å": 0.12, "coupling_taken_at": "Ge_Al–O_i(-2)", "Sommerfeld_factor_at_300_K": 0.011, "coefficient_at_300_K_cm³_per_s": 1.1e-08, "cross_section_cm²": {"150 K": 1.7e-16, "450 K": 9.8e-16}, "its_activation_energy_near_300_K_eV": 0.04}}, "hole_capture": {"reaction": "Ge_Al–O_i(-2) + h⁺ → Ge_Al–O_i(-1)", "centre": "attractive", "energy_released_eV": {"HSE06": 6.03, "DD-r²SCAN": 7.11, "HISS": 6.73, "r²SCAN": 5.18}, "barrier_on_the_curves_eV": {"HSE06": "over 2.5", "DD-r²SCAN": "over 2.5", "HISS": "over 2.5", "r²SCAN": "over 2.5"}, "Marcus's_barrier_eV": {"HSE06": 2.4, "DD-r²SCAN": "over 2.5", "HISS": "over 2.5", "r²SCAN": 1.66}, "emitted_light_eV": {"HSE06": 4.27, "DD-r²SCAN": 5.19, "HISS": 4.8, "r²SCAN": 3.5}, "its_width_at_0_K_eV": {"HSE06": 0.74, "DD-r²SCAN": 0.75, "HISS": 0.76, "r²SCAN": 0.72}, "absorbed_light_that_frees_the_carrier_eV": {"HSE06": 7.94, "DD-r²SCAN": 9.26, "HISS": 8.88, "r²SCAN": 7.02}, "doubts_on_the_cross_section": "In HSE06 the capture releases over three times its relaxation energy, where one vibration gives far too little, and other routes usually take over. An attractive centre often captures much faster through its hydrogen-like states.", "direct_multiphonon_cross_section_at_300_K_cm²": {"HSE06": "under 1e-24", "DD-r²SCAN": "under 1e-24", "HISS": "under 1e-24", "r²SCAN": "under 1e-24"}, "in_HSE06": {"coupling_eV_per_u½Å": 0.016, "coupling_taken_at": "Ge_Al–O_i(-1)", "Sommerfeld_factor_at_300_K": 31.0}}, "agreement_between_methods": {"the_level_lies": {"in the gap's upper half": "HSE06, DD-r²SCAN, HISS and r²SCAN"}, "the_lower_barrier_on_the_curves_is": {"the electron's": "HSE06, DD-r²SCAN, HISS and r²SCAN"}, "the_electron's_capture_is": {"inverted": "HSE06, DD-r²SCAN, HISS and r²SCAN"}, "the_hole's_capture_is": {"inverted": "HSE06, DD-r²SCAN, HISS and r²SCAN"}, "range_of_λ_among_the_hybrids_as_percent_of_its_mean": 10}, "atoms_in_HSE06": {"orbital_that_takes_the_carrier": "By Löwdin's projections at x = 0.5 and one k-point, which can make like atoms differ, it has 49% on Ge1 (mostly s), 9% on O4 (mostly p), 8% on O6 (mostly p), 8% on O5 (mostly p) and 7% on O3 (mostly p), and 2% on the half of the atoms that is furthest from the defect.", "bonds_and_near_distances_that_change_most_Å_from_-1_to_-2": ["O6–Ge1 2.003 → 2.331", "O3–Al1 2.386 → 2.150", "Al6–O4 2.046 → 1.910", "O5–Ge1 1.843 → 1.952", "O4–Ge1 1.836 → 1.933", "Al7–O6 1.906 → 1.814"], "columns": "atom | place at x = 0, in Å from the defect's middle | move to x = 1, in Å | moments at x = 0 and 1, in μB | Bader charges likewise", "nearest_atoms": ["O1 | 0.09 -0.82 -1.58 | -0.03 -0.03 -0.02 | 0.00 0.00 | -1.71 -1.70", "O2 | 0.02 0.21 0.28 | 0.05 0.04 -0.07 | 0.00 0.03 | -1.60 -1.59", "Ge1 | -0.46 0.91 1.99 | -0.02 0.04 -0.13 | 0.00 0.41 | 2.55 1.95", "Al1 | -0.49 -1.62 -0.04 | -0.04 0.02 0.05 | 0.00 0.00 | 2.59 2.59", "Al2 | -0.51 0.96 -1.41 | -0.01 0.01 -0.03 | 0.00 0.00 | 2.59 2.59", "O3 | -1.59 -0.49 1.75 | 0.04 -0.12 -0.14 | 0.00 0.09 | -1.55 -1.59", "O4 | -1.42 2.39 1.49 | -0.10 0.12 -0.09 | 0.00 0.11 | -1.55 -1.60", "O5 | 1.31 1.30 1.68 | 0.11 -0.01 -0.05 | 0.00 0.09 | -1.58 -1.62", "Al3 | 1.80 -0.38 -2.12 | 0.00 0.00 0.02 | 0.00 0.00 | 2.58 2.58", "Al4 | 1.82 -0.27 0.69 | 0.02 0.01 0.01 | 0.00 0.00 | 2.58 2.58", "O6 | 0.16 -0.18 3.55 | 0.02 -0.12 0.17 | 0.00 0.08 | -1.60 -1.66", "Al5 | -0.47 -1.56 -3.41 | 0.00 0.01 0.05 | 0.00 0.00 | 2.59 2.59", "O7 | 1.30 -1.93 -3.04 | 0.01 0.00 0.01 | 0.00 0.00 | -1.73 -1.73", "O8 | -1.51 -0.10 -3.04 | -0.01 0.01 -0.01 | 0.00 0.00 | -1.72 -1.72", "Al6 | -2.96 2.42 0.14 | 0.01 0.03 0.00 | 0.00 0.01 | 2.59 2.58", "Al7 | 1.81 -0.29 4.49 | 0.00 -0.02 0.03 | 0.00 0.00 | 2.58 2.58"]}, "curves_in_HSE06": {"columns": "x | Q in u½Å | the cell's energy in eV above its own minimum, of Ge_Al–O_i(-1) | of Ge_Al–O_i(-2). Brackets mark a point that the curve leaves out, as one charge's electrons are changing their state there or before it, and a dash one that wasn't obtained.", "points": ["-1.10 | -2.42 | 2.643 | –", "-0.84 | -1.86 | 1.433 | –", "-0.58 | -1.28 | 0.628 | (3.272)", "-0.30 | -0.67 | 0.162 | (2.484)", "0.00 | 0.00 | 0.000 | 1.513", "0.25 | 0.55 | 0.097 | 0.847", "0.50 | 1.10 | 0.369 | 0.372", "0.75 | 1.65 | 0.797 | 0.092", "1.00 | 2.20 | 1.366 | 0.000", "1.31 | 2.88 | 2.245 | 0.135", "1.65 | 3.64 | 3.438 | 0.596", "2.00 | 4.41 | 4.889 | 1.399", "2.37 | 5.22 | 6.657 | 2.605"]}, "host_crystal": {"primitive_cell_Å": ["-4.7596 0.0000 0.0000", "2.3798 -4.1219 0.0000", "-2.3798 1.3740 4.3321"], "supercell_matrix": [[-2, -3, -1], [0, 2, -1], [3, 0, -1]], "nearest_image_Å": 12.7, "means_over_directions_in_r²SCAN": {"optical_permittivity": 3.1, "static_permittivity": 10.1, "mean_longitudinal_optical_phonon_meV": 108}, "masses_of_one_band_and_valley_in_HSE06": {"electron": {"density_of_states": 0.38, "harmonic_mean": 0.38}, "hole": {"density_of_states": 2.1, "harmonic_mean": 0.9}}}, "notes_on_the_results": {"notes_with_values_in_HSE06_unless_they_name_another_method": ["Ge_Al–O_i(-2) is never the lowest charge (a negative U), by at least 0.02 eV: -1 and -3 are equal at 6.01 eV from the valence band's edge."]}, "run_times": ["HSE06 relaxation and search for lower electronic states in our DFT code, 3 runs (191 atoms): 20 to 22 s each on one H100.", "HSE06 in our DFT code: both charges' relaxations, the points of both curves, and the searches for lower electronic states (191 atoms): 140 s on one H100.", "HSE06 relaxation of the perfect supercell, and band edges in the primitive cell, in our DFT code (190 atoms): 22 s on one H200.", "HSE06 electron–phonon couplings with the band edges in our DFT code (191 atoms): 107 s on one H100.", "DD-r²SCAN in our DFT code: both charges' relaxations, the points of both curves, and the searches for lower electronic states (191 atoms): 170 s on one H100.", "DD-r²SCAN relaxation of the perfect supercell, and band edges in the primitive cell, in our DFT code (190 atoms): 14 s on one H200.", "HISS in our DFT code: both charges' relaxations, the points of both curves, and the searches for lower electronic states (191 atoms): 173 s on one H100.", "HISS relaxation of the perfect supercell, and band edges in the primitive cell, in our DFT code (190 atoms): 28 s on one H200.", "r²SCAN in our DFT code: both charges' relaxations, the points of both curves, and the searches for lower electronic states (191 atoms): 895 s on 32 vCPUs (AMD EPYC 9755).", "r²SCAN relaxation of the perfect supercell, and band edges in the primitive cell, in our DFT code (190 atoms): 12 s on 32 vCPUs (AMD EPYC)."]}